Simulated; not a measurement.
{"formula": "Pa3UN7", "space_group": "Cmcm", "property": "spin–orbit splittings at the band edges", "method": {"name": "r²SCAN with spin–orbit coupling", "program": "dft", "known_error": "In our tests on 11 semiconductors with no atom heavier than tellurium, r²SCAN's split-off energies were typically 5% under the measured ones (in Carrier and Wei, arXiv:cond-mat/0403409), while its gaps are usually too narrow, and its spin splittings have had only one test against measurement (Sakano et al., arXiv:1205.3005)."}, "notes": ["The bands, and so the gap, were made self-consistent with spin–orbit coupling, with no atom moved.", "The crystal has an inversion, which with time reversal keeps every level twofold, so no band's spins are split.", "Coordinates of k are in the reciprocal axes of the conventional cell.", "The remaining notes are on the crystal's structure and ground state.", "Few compounds of Pa have been made, so a missing competing phase is likelier than usual.", "In our tests against measurement, r²SCAN bound U₂N₃ too strongly, by 0.12 to 0.15 eV per atom, though it had UN's formation energy right.", "The gap in r²SCAN is typically 20 to 30% too narrow, by our tests.", "With spin–orbit coupling a gap in r²SCAN is usually too narrow, so it needn't be nearer the real one than the gap without."], "structure": {"cell": {"a": 7.607, "b": 10.792, "c": 7.588}, "sites": [["Pa", "4a", 0, 0, 0], ["Pa", "8g", 0.2341, 0.261, 0.25], ["U", "4b", 0, 0.5, 0], ["N", "4c", 0, 0.1341, 0.25], ["N", "4c", 0, 0.4037, 0.25], ["N", "4c", 0, 0.871, 0.25], ["N", "16h", 0.2199, 0.3755, 0.5242]], "relaxed_in": "r²SCAN", "starting_structure": "a calculated one from the Alexandria database"}, "values": {"r²SCAN_gap_without_the_coupling_eV": 1.42, "r²SCAN_gap_with_the_coupling_eV": 1.29, "valence_top_at": "near k = (0, 0.67, 0)", "conduction_bottom_at": "zone-boundary point k = (0, 1, 0)", "valence_spin_splitting_meV": 0, "valence_spin_splitting_coefficient_α_eV_Å": 0, "conduction_spin_splitting_meV": 0, "conduction_spin_splitting_coefficient_α_eV_Å": 0}, "ground_state": {"method": "r²SCAN", "program": "dft", "energy_above_hull_meV_per_atom": 13, "magnetic_order": "none"}, "notes_on_the_results": {"notes": ["Without the coupling, neither edge is a threefold level that lies clear of the other bands, so no split-off energy is given."]}, "run_times": {"this_property": ["r²SCAN+SOC single point with band energies (22 atoms, 36 k-points, with a search for the band edges over many further k-points): 58 s on 16 vCPUs (Intel Xeon)."]}}